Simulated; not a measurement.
{"formula": "TiS2", "space_group": "P-3m1", "property": "effective masses", "method": {"name": "r²SCAN+rVV10 without spin–orbit coupling or phonons, as the bare bands' conductivity masses, averaged over each edge's carriers at 300 K", "program": "The DFT code and BoltzTraP2 26.3.1"}, "notes": ["A carrier's mass is the harmonic mean over directions.", "The distance to the next band is the least at one k-point, among the states within 0.1 eV of the edge.", "Spin–orbit coupling splits a degenerate valence top, and can make the holes' density-of-states mass lighter."], "caution": "Some of these results are doubtful; see the notes after them.", "structure": {"cell": {"a": 3.411, "c": 5.74}, "sites": [["Ti", "1a", 0, 0, 0], ["S", "2d", "1/3", "2/3", 0.2448]], "relaxed_in": "r²SCAN+rVV10", "starting_structure": "a calculated one from the Alexandria database"}, "values": {"electron_mass_mₑ": 0.65, "electron_masses_by_direction_mₑ": {"in the ab plane": 0.53, "along c": 1.3}, "electron_density_of_states_mass_mₑ": 1.9, "effective_density_of_conduction_states_at_300_K_per_cm3": 6.7e+19, "conduction_bottom_at": "L", "distance_to_the_next_conduction_band_eV": 1.45, "hole_mass_mₑ": 0.26, "hole_masses_by_direction_mₑ": {"in the ab plane": 0.18, "along c": 1.9}, "hole_density_of_states_mass_mₑ": 0.76, "effective_density_of_valence_states_at_300_K_per_cm3": 1.7e+19, "valence_top_at": "Γ", "distance_to_the_next_valence_band_eV": 0.0}, "measured": ["Measured: electron mass 1.5 m_e (C6 (CdI2 type), 9e+20 carriers per cm³, 298 K, n-type, slightly Ti-rich).", "Measured: electron mass 1.5 m_e (C6, single crystal, 9e+20 carriers per cm³, 298 K, n-type, Ti-rich)."], "ground_state": {"method": "r²SCAN+rVV10", "program": "dft", "energy_above_hull_meV_per_atom": 0, "magnetic_order": "none"}, "notes_on_the_results": {"notes": ["Two bands meet at the valence top.", "The gap of these bands, 0.13 eV, is well under HSE06's with spin–orbit coupling, 0.59, so a light band's mass is probably too light.", "The remaining notes are on the crystal's structure and ground state.", "The crystal's relaxation began in space group C2/m with 6 atoms in the primitive cell, and ended within 0.03 Å of the higher symmetry of space group P-3m1.", "In r²SCAN+rVV10, a gap as narrow as this crystal's is often half the real one, or less."], "on_the_method": {"known_error": "These bands' gap is far from HSE06's, which our tests don't cover, and a light band's mass can then be off by a factor of two or more."}}, "run_times": {"this_property": ["r²SCAN+rVV10 single point with band energies, 5 runs (3 atoms, 450 k-points): from 5 s (bands at 107 k-points) to 11 s (bands at 320 k-points) on 4 vCPUs (AMD EPYC), summing to 39 s.", "BoltzTraP2, band interpolation and Boltzmann transport (3 atoms, 5 bands, 598 irreducible k-points): 18 s on 4 vCPUs (AMD EPYC).", "Together these used 3.8 vCPU-minutes."]}}